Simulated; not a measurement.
{"formula": "In2(CN2)3", "space_group": "R-3c", "property": "point defect", "of": {"defect": "interstitial H"}, "method": {"name": "HSE06 supercell at one k-point, with the atoms held where r²SCAN left them after a search in PBEsol, and corrected for its size", "program": "VASP 6.6.1, with our DFT code for the band gap and the permittivities, and pydefect 0.10.1 for the correction", "known_error": "Hydrogen's levels were 0.09 eV from measured ones on average in eight semiconductors, though in wide gaps it came out deep where a shallow state is also seen."}, "notes": ["Charges from +1 to −1 were calculated, in a supercell of 66 atoms whose images lie 10.3 Å apart. There, at one mean-value k-point, away from Γ, VASP relaxed ten defect structures with PBEsol, and then, with r²SCAN, the best at each charge that the defect held. A relaxation stops, often at its first step in the second functional, once it is predicted to gain under 4 meV more in the first or 8 meV in the second, and that gain is counted. One that runs out of steps may have up to 50 meV left. The size correction (after Kumagai and Oba) uses a static permittivity of 6.3 to 14.2 by axis.", "Only its likeliest places were calculated, so a lower one may have been missed. Only the nearest neighbours are listed, so longer bonds may be left out.", "The remaining notes are on the crystal's structure and ground state.", "The gap in r²SCAN is typically 20 to 30% too narrow, by our tests."], "caution": "Some of these results are doubtful; see the notes after them.", "structure": {"cell": {"a": 6.094, "c": 28.914}, "sites": [["In", "12c", 0, 0, 0.1638], ["C", "18e", 0.303, 0, 0.25], ["N", "36f", 0.0047, 0.3987, 0.9574]], "relaxed_in": "r²SCAN", "starting_structure": "a calculated one from the Alexandria database"}, "values": {"host_band_gap_eV": 3.37, "stable_charges": [1, -1], "transition_levels": [{"charges": "+1/-1", "above_valence_band_eV": 2.52, "below_conduction_band_eV": 0.84}]}, "ground_state": {"method": "r²SCAN", "program": "our DFT code", "energy_above_hull_meV_per_atom": 0, "magnetic_order": "none"}, "notes_on_the_results": {"notes": ["VASP then ran HSE06 on four of the defect's structures and on the perfect cell, with the atoms held. Those are the states that were stable in r²SCAN or might become so, and the hybrid hasn't tested any other charge. The valence-band top is the perfect cell's highest level, moved by r²SCAN's step from its k-point to the true top, and the gap of 3.4 eV is HSE06's by our DFT code.", "As the Fermi level rises through the gap, the defect's charge goes from +1 to −1. (+1/−1) lies 2.52 eV above the valence-band top and 0.84 eV below the conduction-band bottom. It takes more than one electron at once (negative U), and there the charge 0 lies 0.67 eV higher.", "Counting from the valence-band top, the study from r²SCAN's energies, in the same gap, has (+1/−1) at 2.43 eV.", "At a charge of +1, it has 1 N at 1.03 Å. At a charge of −1, it has 1 C at 1.11 Å.", "HSE06 often makes so wide a gap too narrow, by a few tenths of an eV or, in the widest, by over 2 eV, so levels may lie further from one edge or both than is given, and one just inside the true gap may be missed."]}, "run_times": {"this_property": ["Our DFT code, r²SCAN single point (22 atoms, 32 k-points): 6 s on 4 vCPUs (Intel Xeon Platinum 8375C).", "Our DFT code, HSE06 single point with band energies (22 atoms, 32 k-points, bands at 1 k-point): 28 s on 16 vCPUs (AMD EPYC).", "Our DFT code, r²SCAN single point with band energies (22 atoms, 64 k-points, bands at 4 k-points): 2 s on one H100 GPU.", "Our DFT code, r²SCAN DFPT Γ-point phonons, permittivity and Born charges with their ground state (22 atoms, 49 k-points, further k-points of its own for the field's response): 2.1 min on 4 vCPUs (AMD EPYC).", "pydefect, finite-size charge corrections, 16 runs: 2 to 4 s each on 4 vCPUs, summing to 42 s.", "Its runs, timed or not, include those on the perfect crystal, and the semilocal search for the defect's structures."]}}